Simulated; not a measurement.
{"material": "amorphous Si₀.₉Ta₀.₁O₁.₇₆N₀.₂ on InAs", "family": "amorphous insulators on silicon, germanium and other cubic channels", "design": {"channel": "InAs", "host": "Si", "guest": "Ta", "share": 0.1, "nitrogen": 0.1}, "what": "one periodic stack of amorphous Si₀.₉Ta₀.₁O₁.₇₆N₀.₂ and InAs(001), with two interfaces", "formula": "In48Ta6As40N12O113Si52", "method": "A stack is periodic, with two abrupt interfaces on InAs(001), and has no native oxide, interlayer, hydrogen or fixed charge. Both of the channel's faces end in In. The insulator has just enough extra anions to take the electrons of the faces' cut bonds. The insulator was melted and quenched between the faces by the learned potential PET-MAD, with every mass set to 25 u, under restraints that keep the channel whole, its back bonds free of anions, the anions apart and the film unpolarised. Then r²SCAN relaxed it for up to about eight steps at one k-point, with the channel's inner planes held, and lined up the two sides by the potentials at their atoms. The insulator's edges are medians over 6 cells of the glass alone, which PET-MAD quenched and r²SCAN relaxed. They are from PBE0 with 1/ε∞ of exact exchange, in one snapshot of PET-MAD's zero-point and 300 K vibrations. The channel's edges are HSE06's at r²SCAN's lattice, with the valence edge raised as spin–orbit coupling raises r²SCAN's. The code is our DFT code, but for the channel's lattice and spin–orbit shift and the glass's ε∞, which are VASP's.", "check_against_measurements": {"summary": "This method failed its check, against internal photoemission from one group on 12 channels and photoemission from seven groups on silicon. Between channels, a change in the insulator's conduction edge over the channel's valence edge was 0.68 eV off (root mean square), where 0.5 was allowed and predicting no change gives 0.70. A change of insulator was 0.69 eV off for electrons, against 0.64, and 0.87 for holes, against 0.92. Without silica, both were about twice as far off as predicting no change. Against internal photoemission, the conduction edges of insulators other than silica lay 0.5 eV too low on silicon, on average, and 0.5 eV too high on germanium. Barriers for holes were 0.7 eV too high on average, and Al₂O₃'s and HfO₂'s on silicon 0.9 to 2.3 eV too high. Nine of the alloy channels weren't compared, SiGe among them. The channel's gap, which the barrier for electrons subtracts, is unchecked, as are the density, the permittivity and the bonds.", "properties": {}}, "caveats": ["The potential feels no long-range field, and it sets where the ions near the interface end up, and so the interface's dipole. Melting eight pairs again in r²SCAN moved their mean barriers by up to 0.7 eV, and the standard errors leave that out.", "A stack has a gap if r²SCAN gives it over 0.3 eV at its one k-point. The others are averaged in, and the mean is unsound if they are the majority.", "By our own rule, a cell is partly crystallised if its cations' strongest Bragg peak is over half a perfect crystal's. Glassy ones have 0.15 to 0.4 of it, and some lie between.", "The hybrid's gaps of these glasses can miss those of real films by about 2 eV either way. Silica's is 9.9 eV against a measured 8.9 (Afanas'ev and Stesmans, 2000)."], "this_stack": {"electron_barrier_ev": 4.945, "hole_barrier_ev": 2.833, "r2scan_gap_at_one_k_point_ev": 0.849}, "mean_of_all_stacks": {"electron_barrier_ev": null, "hole_barrier_ev": null, "percent_with_a_gap": 30.0}, "partly_crystallised": false, "strongest_bragg_peak_of_the_cations": 0.171, "mean_atom_of_the_channel_faces": {"bonds_to_insulator_anions": 2.062, "bonds_to_insulator_cations": 0.625, "bonds_along_the_face": 0.0, "share_with_under_four_bonds": 0.062}, "largest_force_left_ev_angstrom": 0.081, "quench_ps": 13.8, "structure_from_learned_potential": {"lattice_angstrom": [[12.219, 0.0, 0.0], [0.0, 12.219, 0.0], [0.0, 0.0, 34.531]], "sites_fractional": [["In", 0.9961, 0.0201, 0.4563], ["In", 0.2674, 0.2745, 0.4419], ["In", 0.0728, 0.5321, 0.4485], ["In", 0.2634, 0.7633, 0.4434], ["In", 0.5109, 0.0023, 0.4381], ["In", 0.7719, 0.2905, 0.4266], ["In", 0.5364, 0.5543, 0.4398], ["In", 0.7531, 0.7632, 0.4338], ["As", 0.1348, 0.386, 0.3974], ["As", 0.3797, 0.1322, 0.399], ["As", 0.1184, 0.8877, 0.4061], ["As", 0.3844, 0.6438, 0.3975], ["As", 0.6258, 0.4029, 0.3909], ["As", 0.8892, 0.1297, 0.3981], ["As", 0.6361, 0.8908, 0.3916], ["As", 0.9008, 0.6313, 0.4047], ["In", 0.0063, 0.2559, 0.3536], ["In", 0.249, 0.0027, 0.3566], ["In", 0.0065, 0.7604, 0.3558], ["In", 0.2629, 0.5074, 0.3538], ["In", 0.5049, 0.2586, 0.3536], ["In", 0.767, 0.0164, 0.3512], ["In", 0.5072, 0.7587, 0.3512], ["In", 0.7681, 0.5149, 0.3529], ["As", 0.125, 0.125, 0.3096], ["As", 0.375, 0.375, 0.3096], ["As", 0.125, 0.625, 0.3096], ["As", 0.375, 0.875, 0.3096], ["As", 0.625, 0.125, 0.3096], ["As", 0.875, 0.375, 0.3096], ["As", 0.625, 0.625, 0.3096], ["As", 0.875, 0.875, 0.3096], ["In", 0.0, 0.0, 0.2654], ["In", 0.25, 0.25, 0.2654], ["In", 0.0, 0.5, 0.2654], ["In", 0.25, 0.75, 0.2654], ["In", 0.5, 0.0, 0.2654], ["In", 0.75, 0.25, 0.2654], ["In", 0.5, 0.5, 0.2654], ["In", 0.75, 0.75, 0.2654], ["As", 0.125, 0.375, 0.2212], ["As", 0.375, 0.125, 0.2212], ["As", 0.125, 0.875, 0.2212], ["As", 0.375, 0.625, 0.2212], ["As", 0.625, 0.375, 0.2212], ["As", 0.875, 0.125, 0.2212], ["As", 0.625, 0.875, 0.2212], ["As", 0.875, 0.625, 0.2212], ["In", 0.0, 0.25, 0.1769], ["In", 0.25, 0.0, 0.1769], ["In", 0.0, 0.75, 0.1769], ["In", 0.25, 0.5, 0.1769], ["In", 0.5, 0.25, 0.1769], ["In", 0.75, 0.0, 0.1769], ["In", 0.5, 0.75, 0.1769], ["In", 0.75, 0.5, 0.1769], ["As", 0.125, 0.125, 0.1327], ["As", 0.375, 0.375, 0.1327], ["As", 0.125, 0.625, 0.1327], ["As", 0.375, 0.875, 0.1327], ["As", 0.625, 0.125, 0.1327], ["As", 0.875, 0.375, 0.1327], ["As", 0.625, 0.625, 0.1327], ["As", 0.875, 0.875, 0.1327], ["In", 0.9869, 0.0117, 0.0908], ["In", 0.2464, 0.2491, 0.0861], ["In", 0.0015, 0.4971, 0.0912], ["In", 0.2541, 0.7478, 0.0886], ["In", 0.4836, 0.0139, 0.0876], ["In", 0.7513, 0.2485, 0.0906], ["In", 0.4912, 0.5082, 0.0905], ["In", 0.7521, 0.7524, 0.0884], ["As", 0.0883, 0.3545, 0.045], ["As", 0.3699, 0.133, 0.0365], ["As", 0.1324, 0.8967, 0.0528], ["As", 0.3738, 0.6244, 0.0376], ["As", 0.6267, 0.3846, 0.0536], ["As", 0.8464, 0.1098, 0.0432], ["As", 0.6103, 0.8775, 0.0471], ["As", 0.9012, 0.6407, 0.0497], ["In", 0.9572, 0.2156, 0.9915], ["In", 0.1956, 0.0264, 0.996], ["In", 0.0111, 0.7959, 0.0043], ["In", 0.2456, 0.4613, 0.0139], ["In", 0.5311, 0.2603, 0.0032], ["In", 0.702, 0.9992, 0.9942], ["In", 0.5278, 0.7418, 0.9966], ["In", 0.7531, 0.5212, 0.0183], ["Si", 0.7027, 0.9896, 0.5993], ["O", 0.1869, 0.2185, 0.8334], ["O", 0.7194, 0.247, 0.4796], ["O", 0.604, 0.1948, 0.5423], ["N", 0.5742, 0.6935, 0.8772], ["O", 0.5553, 0.2095, 0.759], ["O", 0.4684, 0.9215, 0.8796], ["O", 0.0047, 0.561, 0.6435], ["Ta", 0.7175, 0.145, 0.9231], ["Si", 0.0904, 0.1742, 0.9247], ["Si", 0.652, 0.7469, 0.5112], ["O", 0.5583, 0.7922, 0.5375], ["O", 0.019, 0.8227, 0.8164], ["O", 0.4023, 0.3516, 0.6522], ["N", 0.5529, 0.0656, 0.8257], ["O", 0.9309, 0.5371, 0.81], ["O", 0.035, 0.365, 0.7821], ["O", 0.1469, 0.6767, 0.9304], ["O", 0.0629, 0.144, 0.6642], ["O", 0.3239, 0.5315, 0.8483], ["O", 0.362, 0.9357, 0.8103], ["N", 0.6912, 0.8898, 0.8465], ["Si", 0.5067, 0.402, 0.6279], ["Si", 0.9994, 0.2433, 0.7661], ["O", 0.3962, 0.8946, 0.4585], ["O", 0.7691, 0.3887, 0.6948], ["O", 0.1345, 0.868, 0.9636], ["O", 0.1317, 0.6501, 0.5475], ["O", 0.2016, 0.3082, 0.6799], ["O", 0.4174, 0.3722, 0.5238], ["O", 0.2393, 0.5591, 0.7807], ["Si", 0.3155, 0.2105, 0.8342], ["O", 0.9095, 0.2801, 0.5094], ["O", 0.5066, 0.4715, 0.8798], ["O", 0.2478, 0.241, 0.5118], ["Si", 0.3214, 0.5269, 0.7453], ["O", 0.8558, 0.6064, 0.9487], ["O", 0.2203, 0.1807, 0.9154], ["O", 0.9127, 0.4922, 0.7355], ["Si", 0.8877, 0.3745, 0.715], ["Si", 0.3242, 0.3071, 0.546], ["O", 0.0328, 0.7419, 0.6035], ["Si", 0.94, 0.1541, 0.5204], ["O", 0.7293, 0.0962, 0.7969], ["O", 0.9917, 0.3467, 0.6876], ["Si", 0.4372, 0.0051, 0.8411], ["N", 0.8523, 0.4176, 0.8981], ["Si", 0.6499, 0.224, 0.5849], ["O", 0.8592, 0.8111, 0.9819], ["Si", 0.3333, 0.9135, 0.5006], ["Si", 0.7941, 0.4901, 0.9347], ["Si", 0.3178, 0.8277, 0.7862], ["Ta", 0.6282, 0.8302, 0.8909], ["N", 0.1423, 0.6478, 0.8508], ["O", 0.7302, 0.6647, 0.5351], ["O", 0.1891, 0.8259, 0.7713], ["O", 0.2156, 0.0853, 0.5644], ["Si", 0.9118, 0.5911, 0.7665], ["Si", 0.0119, 0.6766, 0.5631], ["O", 0.7641, 0.2892, 0.5796], ["O", 0.0475, 0.9779, 0.6108], ["O", 0.2693, 0.3355, 0.9771], ["O", 0.0326, 0.2973, 0.9325], ["O", 0.7233, 0.6022, 0.6914], ["O", 0.4154, 0.2225, 0.9317], ["O", 0.7888, 0.8082, 0.7114], ["Si", 0.8841, 0.2577, 0.5967], ["O", 0.9961, 0.1696, 0.8057], ["Si", 0.7882, 0.7182, 0.9593], ["N", 0.0267, 0.3495, 0.8556], ["O", 0.9775, 0.6979, 0.8845], ["O", 0.2681, 0.5412, 0.703], ["O", 0.5732, 0.4473, 0.4822], ["Si", 0.3219, 0.1064, 0.5927], ["O", 0.8198, 0.9712, 0.6168], ["O", 0.7939, 0.4175, 0.9739], ["O", 0.2918, 0.5689, 0.6253], ["O", 0.4621, 0.4873, 0.5958], ["O", 0.1704, 0.698, 0.6641], ["O", 0.3068, 0.8142, 0.9204], ["O", 0.6324, 0.2823, 0.8229], ["N", 0.9195, 0.5748, 0.574], ["Si", 0.6909, 0.0214, 0.8358], ["O", 0.732, 0.8537, 0.4918], ["O", 0.3795, 0.2102, 0.5705], ["O", 0.5063, 0.2288, 0.4767], ["O", 0.4001, 0.7746, 0.5995], ["O", 0.6371, 0.1582, 0.9746], ["Si", 0.6042, 0.563, 0.8818], ["O", 0.8944, 0.3939, 0.4443], ["Si", 0.9173, 0.4004, 0.4905], ["Si", 0.4753, 0.3609, 0.4822], ["N", 0.0644, 0.1177, 0.5013], ["Ta", 0.4773, 0.8795, 0.5797], ["Ta", 0.728, 0.3636, 0.8571], ["O", 0.7935, 0.653, 0.7611], ["O", 0.9861, 0.8681, 0.743], ["O", 0.2861, 0.1632, 0.6334], ["O", 0.9699, 0.7546, 0.6771], ["Si", 0.9864, 0.3875, 0.9004], ["Ta", 0.9512, 0.045, 0.6391], ["O", 0.0196, 0.6702, 0.7622], ["Si", 0.7429, 0.9844, 0.5073], ["O", 0.3462, 0.1804, 0.7889], ["O", 0.2714, 0.4024, 0.5737], ["O", 0.6724, 0.5306, 0.9213], ["O", 0.0384, 0.4497, 0.4971], ["Si", 0.385, 0.4353, 0.87], ["O", 0.373, 0.1986, 0.7019], ["O", 0.9518, 0.3717, 0.603], ["Si", 0.4582, 0.7119, 0.725], ["O", 0.0909, 0.2082, 0.7353], ["Si", 0.9591, 0.4092, 0.8172], ["O", 0.3252, 0.7281, 0.8171], ["N", 0.0745, 0.1095, 0.967], ["O", 0.3987, 0.8104, 0.7495], ["Si", 0.0806, 0.6145, 0.8952], ["N", 0.3593, 0.1058, 0.8632], ["Si", 0.371, 0.3441, 0.9475], ["O", 0.5912, 0.4605, 0.658], ["Si", 0.8472, 0.6035, 0.5334], ["Si", 0.2364, 0.6648, 0.5198], ["Si", 0.4072, 0.8967, 0.922], ["O", 0.1223, 0.8527, 0.8843], ["O", 0.8323, 0.4952, 0.5071], ["O", 0.2555, 0.0229, 0.4921], ["O", 0.8723, 0.1893, 0.6353], ["Si", 0.7221, 0.6989, 0.7232], ["O", 0.9369, 0.7059, 0.5236], ["O", 0.3655, 0.3988, 0.7513], ["O", 0.8405, 0.3469, 0.8204], ["O", 0.9409, 0.1661, 0.5675], ["O", 0.7952, 0.4974, 0.631], ["O", 0.0574, 0.4962, 0.9118], ["O", 0.325, 0.4125, 0.9107], ["O", 0.7453, 0.778, 0.9215], ["O", 0.6836, 0.5064, 0.848], ["O", 0.0385, 0.1397, 0.8824], ["O", 0.7435, 0.0954, 0.8711], ["Si", 0.0837, 0.2487, 0.6892], ["Si", 0.0459, 0.6897, 0.6467], ["Si", 0.6168, 0.169, 0.7993], ["O", 0.9177, 0.9688, 0.6861], ["Si", 0.2547, 0.617, 0.8235], ["O", 0.5064, 0.842, 0.946], ["O", 0.6571, 0.112, 0.6089], ["Si", 0.9143, 0.8494, 0.7034], ["O", 0.4745, 0.3913, 0.9707], ["O", 0.4327, 0.598, 0.7483], ["Ta", 0.4119, 0.2546, 0.7487], ["O", 0.3776, 0.324, 0.8437], ["O", 0.5678, 0.3028, 0.6077], ["O", 0.4167, 0.9513, 0.5329], ["O", 0.6809, 0.9898, 0.9338], ["O", 0.7085, 0.9823, 0.5516], ["O", 0.3874, 0.3896, 0.4487], ["N", 0.8621, 0.0486, 0.4989], ["Si", 0.0598, 0.766, 0.8551], ["Si", 0.1918, 0.1119, 0.5191], ["O", 0.6713, 0.2828, 0.9009], ["O", 0.8826, 0.2696, 0.7449], ["O", 0.6262, 0.6898, 0.4683], ["O", 0.207, 0.6117, 0.4757], ["O", 0.8497, 0.1692, 0.9445], ["O", 0.3998, 0.0072, 0.6031], ["Si", 0.7183, 0.4875, 0.6685], ["Si", 0.3133, 0.2583, 0.6629], ["Si", 0.9196, 0.4973, 0.614], ["Si", 0.6193, 0.1847, 0.4967], ["Si", 0.3363, 0.5196, 0.5842], ["Si", 0.0572, 0.7959, 0.7718], ["O", 0.3284, 0.5972, 0.5457], ["O", 0.6319, 0.0495, 0.4849], ["N", 0.2662, 0.7936, 0.5052], ["O", 0.5906, 0.7291, 0.7274], ["O", 0.3572, 0.0153, 0.9361], ["Si", 0.3403, 0.1298, 0.9113], ["O", 0.685, 0.6717, 0.9874], ["Si", 0.1748, 0.8071, 0.9248], ["O", 0.6082, 0.9024, 0.6105], ["Si", 0.0587, 0.2153, 0.8442], ["Si", 0.2846, 0.6304, 0.6669], ["O", 0.3932, 0.6996, 0.6832]]}, "structure_after_r2scan": {"lattice_angstrom": [[12.219, 0.0, 0.0], [0.0, 12.219, 0.0], [0.0, 0.0, 34.531]], "sites_fractional": [["In", 0.9901, 0.0069, 0.4542], ["In", 0.2599, 0.2645, 0.443], ["In", 0.0644, 0.5224, 0.4489], ["In", 0.2572, 0.7494, 0.4432], ["In", 0.5032, 0.9904, 0.4378], ["In", 0.7677, 0.2805, 0.4278], ["In", 0.5333, 0.54, 0.4395], ["In", 0.75, 0.754, 0.4328], ["As", 0.1318, 0.3796, 0.3974], ["As", 0.3752, 0.1253, 0.3993], ["As", 0.116, 0.8791, 0.4056], ["As", 0.3823, 0.6339, 0.3976], ["As", 0.6253, 0.3949, 0.3906], ["As", 0.8865, 0.124, 0.3978], ["As", 0.6332, 0.8842, 0.3914], ["As", 0.899, 0.6252, 0.4042], ["In", 0.003, 0.253, 0.3541], ["In", 0.2456, 0.998, 0.3568], ["In", 0.0033, 0.7567, 0.3556], ["In", 0.259, 0.5024, 0.3543], ["In", 0.4998, 0.2533, 0.3543], ["In", 0.7629, 0.0122, 0.3515], ["In", 0.5024, 0.7535, 0.3519], ["In", 0.7655, 0.5116, 0.3535], ["As", 0.125, 0.125, 0.3096], ["As", 0.375, 0.375, 0.3096], ["As", 0.125, 0.625, 0.3096], ["As", 0.375, 0.875, 0.3096], ["As", 0.625, 0.125, 0.3096], ["As", 0.875, 0.375, 0.3096], ["As", 0.625, 0.625, 0.3096], ["As", 0.875, 0.875, 0.3096], ["In", 0.0, 0.0, 0.2654], ["In", 0.25, 0.25, 0.2654], ["In", 0.0, 0.5, 0.2654], ["In", 0.25, 0.75, 0.2654], ["In", 0.5, 0.0, 0.2654], ["In", 0.75, 0.25, 0.2654], ["In", 0.5, 0.5, 0.2654], ["In", 0.75, 0.75, 0.2654], ["As", 0.125, 0.375, 0.2212], ["As", 0.375, 0.125, 0.2212], ["As", 0.125, 0.875, 0.2212], ["As", 0.375, 0.625, 0.2212], ["As", 0.625, 0.375, 0.2212], ["As", 0.875, 0.125, 0.2212], ["As", 0.625, 0.875, 0.2212], ["As", 0.875, 0.625, 0.2212], ["In", 0.0, 0.25, 0.1769], ["In", 0.25, 0.0, 0.1769], ["In", 0.0, 0.75, 0.1769], ["In", 0.25, 0.5, 0.1769], ["In", 0.5, 0.25, 0.1769], ["In", 0.75, 0.0, 0.1769], ["In", 0.5, 0.75, 0.1769], ["In", 0.75, 0.5, 0.1769], ["As", 0.125, 0.125, 0.1327], ["As", 0.375, 0.375, 0.1327], ["As", 0.125, 0.625, 0.1327], ["As", 0.375, 0.875, 0.1327], ["As", 0.625, 0.125, 0.1327], ["As", 0.875, 0.375, 0.1327], ["As", 0.625, 0.625, 0.1327], ["As", 0.875, 0.875, 0.1327], ["In", 0.989, 0.0098, 0.0897], ["In", 0.2487, 0.2454, 0.0849], ["In", 0.0076, 0.4911, 0.0901], ["In", 0.2554, 0.7447, 0.0878], ["In", 0.4868, 0.009, 0.0865], ["In", 0.7521, 0.2472, 0.0903], ["In", 0.4916, 0.5058, 0.0896], ["In", 0.7555, 0.7475, 0.088], ["As", 0.0859, 0.3432, 0.0431], ["As", 0.3689, 0.1229, 0.0354], ["As", 0.1248, 0.8839, 0.051], ["As", 0.3686, 0.6139, 0.0358], ["As", 0.6229, 0.3768, 0.0523], ["As", 0.8401, 0.0999, 0.0432], ["As", 0.6079, 0.8629, 0.0467], ["As", 0.8993, 0.6301, 0.048], ["In", 0.9453, 0.1954, 0.9879], ["In", 0.191, 0.009, 0.9944], ["In", 0.0032, 0.7806, 0.0015], ["In", 0.2431, 0.4473, 0.0105], ["In", 0.5343, 0.2454, 0.0021], ["In", 0.6986, 0.9795, 0.9932], ["In", 0.5243, 0.7252, 0.9958], ["In", 0.753, 0.5069, 0.0159], ["Si", 0.6912, 0.9684, 0.5976], ["O", 0.1742, 0.1899, 0.8309], ["O", 0.7146, 0.2329, 0.4802], ["O", 0.5916, 0.1774, 0.5412], ["N", 0.5577, 0.6628, 0.8741], ["O", 0.5464, 0.1808, 0.757], ["O", 0.4562, 0.8936, 0.8777], ["O", 0.9917, 0.5325, 0.6434], ["Ta", 0.7089, 0.1164, 0.9211], ["Si", 0.0808, 0.1472, 0.9233], ["Si", 0.6467, 0.7314, 0.5095], ["O", 0.549, 0.7765, 0.5336], ["O", 0.0051, 0.795, 0.816], ["O", 0.3881, 0.3291, 0.6514], ["N", 0.5395, 0.036, 0.8235], ["O", 0.9153, 0.5064, 0.809], ["O", 0.0202, 0.335, 0.7809], ["O", 0.137, 0.6486, 0.9293], ["O", 0.0523, 0.1167, 0.6622], ["O", 0.3106, 0.502, 0.8482], ["O", 0.3473, 0.9062, 0.8093], ["N", 0.6755, 0.8579, 0.8437], ["Si", 0.4937, 0.3799, 0.6278], ["Si", 0.9838, 0.2137, 0.7651], ["O", 0.3885, 0.8805, 0.4562], ["O", 0.7568, 0.3628, 0.6929], ["O", 0.1274, 0.8423, 0.9618], ["O", 0.1235, 0.6396, 0.5471], ["O", 0.1884, 0.2803, 0.6801], ["O", 0.4123, 0.3518, 0.5233], ["O", 0.2276, 0.5268, 0.78], ["Si", 0.3026, 0.1803, 0.8321], ["O", 0.9058, 0.265, 0.5071], ["O", 0.4993, 0.4383, 0.8749], ["O", 0.2427, 0.2236, 0.5102], ["Si", 0.3106, 0.4954, 0.7449], ["O", 0.8436, 0.5816, 0.9467], ["O", 0.211, 0.1562, 0.9145], ["O", 0.9003, 0.4642, 0.7343], ["Si", 0.8742, 0.3468, 0.7139], ["Si", 0.3176, 0.2879, 0.5453], ["O", 0.0229, 0.7166, 0.6055], ["Si", 0.9334, 0.1385, 0.5184], ["O", 0.7166, 0.0641, 0.7952], ["O", 0.9777, 0.3171, 0.6864], ["Si", 0.4238, 0.9764, 0.8392], ["N", 0.8407, 0.3907, 0.8965], ["Si", 0.6371, 0.2029, 0.5843], ["O", 0.8521, 0.7916, 0.9769], ["Si", 0.3285, 0.8995, 0.4991], ["Si", 0.7825, 0.4645, 0.9327], ["Si", 0.3039, 0.7975, 0.7855], ["Ta", 0.6127, 0.7982, 0.8877], ["N", 0.1285, 0.6184, 0.8493], ["O", 0.722, 0.6481, 0.5338], ["O", 0.1751, 0.7953, 0.7708], ["O", 0.2055, 0.0675, 0.5623], ["Si", 0.898, 0.5617, 0.7657], ["Si", 0.0034, 0.6571, 0.564], ["O", 0.7527, 0.2646, 0.5788], ["O", 0.0321, 0.9548, 0.6068], ["O", 0.2729, 0.313, 0.9777], ["O", 0.0219, 0.2704, 0.9311], ["O", 0.7143, 0.5777, 0.6899], ["O", 0.4077, 0.1921, 0.9305], ["O", 0.7748, 0.7826, 0.7114], ["Si", 0.873, 0.2337, 0.5957], ["O", 0.9822, 0.1399, 0.8046], ["Si", 0.7798, 0.6966, 0.9562], ["N", 0.0146, 0.3202, 0.8543], ["O", 0.967, 0.6719, 0.8842], ["O", 0.258, 0.5084, 0.7024], ["O", 0.5675, 0.4336, 0.4823], ["Si", 0.3108, 0.0866, 0.5913], ["O", 0.8065, 0.9478, 0.6161], ["O", 0.7849, 0.3948, 0.9728], ["O", 0.2778, 0.5465, 0.6244], ["O", 0.4502, 0.4655, 0.5955], ["O", 0.1566, 0.6675, 0.6661], ["O", 0.2982, 0.784, 0.9188], ["O", 0.6207, 0.2517, 0.8215], ["N", 0.9112, 0.5532, 0.5735], ["Si", 0.6771, 0.9897, 0.8339], ["O", 0.7267, 0.8386, 0.4905], ["O", 0.3708, 0.1897, 0.5695], ["O", 0.5031, 0.2154, 0.4744], ["O", 0.3874, 0.754, 0.5932], ["O", 0.634, 0.1365, 0.9739], ["Si", 0.5935, 0.5338, 0.8786], ["O", 0.8932, 0.383, 0.4435], ["Si", 0.914, 0.387, 0.4901], ["Si", 0.4705, 0.3465, 0.4819], ["N", 0.0582, 0.1036, 0.499], ["Ta", 0.4669, 0.8611, 0.5764], ["Ta", 0.7138, 0.3357, 0.8558], ["O", 0.78, 0.624, 0.7603], ["O", 0.9719, 0.8405, 0.743], ["O", 0.2742, 0.1418, 0.6319], ["O", 0.9547, 0.7219, 0.6785], ["Si", 0.9748, 0.3604, 0.8988], ["Ta", 0.9405, 0.0184, 0.6378], ["O", 0.0053, 0.6416, 0.762], ["Si", 0.7373, 0.9695, 0.5059], ["O", 0.3355, 0.1472, 0.7872], ["O", 0.2612, 0.3821, 0.5721], ["O", 0.6605, 0.5022, 0.9186], ["O", 0.0348, 0.4363, 0.4972], ["Si", 0.3749, 0.4046, 0.8679], ["O", 0.3626, 0.1711, 0.7003], ["O", 0.94, 0.3478, 0.6019], ["Si", 0.4455, 0.6821, 0.7247], ["O", 0.074, 0.1767, 0.734], ["Si", 0.9449, 0.3791, 0.8163], ["O", 0.3124, 0.6972, 0.8159], ["N", 0.0645, 0.0848, 0.9661], ["O", 0.3848, 0.7802, 0.7488], ["Si", 0.0693, 0.5869, 0.8942], ["N", 0.3462, 0.0766, 0.8617], ["Si", 0.37, 0.3161, 0.946], ["O", 0.5784, 0.4378, 0.6578], ["Si", 0.8392, 0.5865, 0.5333], ["Si", 0.2297, 0.651, 0.52], ["Si", 0.3965, 0.869, 0.9202], ["O", 0.1145, 0.8242, 0.8827], ["O", 0.8264, 0.4803, 0.5057], ["O", 0.2485, 0.0067, 0.4901], ["O", 0.8611, 0.1623, 0.6337], ["Si", 0.7096, 0.6716, 0.7227], ["O", 0.9285, 0.689, 0.5246], ["O", 0.3563, 0.3677, 0.7508], ["O", 0.8273, 0.315, 0.82], ["O", 0.9316, 0.1479, 0.5652], ["O", 0.7814, 0.4721, 0.629], ["O", 0.0457, 0.4686, 0.9107], ["O", 0.3198, 0.3821, 0.9094], ["O", 0.7317, 0.749, 0.9179], ["O", 0.676, 0.48, 0.8452], ["O", 0.0297, 0.1113, 0.8811], ["O", 0.7298, 0.0633, 0.8693], ["Si", 0.0702, 0.2201, 0.6885], ["Si", 0.0331, 0.6602, 0.6481], ["Si", 0.6054, 0.1388, 0.7976], ["O", 0.91, 0.9373, 0.6838], ["Si", 0.242, 0.5863, 0.8227], ["O", 0.4973, 0.8157, 0.9437], ["O", 0.6424, 0.0893, 0.6075], ["Si", 0.9012, 0.8207, 0.7033], ["O", 0.4776, 0.3658, 0.9657], ["O", 0.4208, 0.5681, 0.7479], ["Ta", 0.4024, 0.2238, 0.7477], ["O", 0.3646, 0.2941, 0.8414], ["O", 0.5556, 0.2811, 0.6074], ["O", 0.4161, 0.9411, 0.5294], ["O", 0.6695, 0.9643, 0.9339], ["O", 0.702, 0.9668, 0.55], ["O", 0.3828, 0.3775, 0.4484], ["N", 0.8563, 0.0329, 0.4963], ["Si", 0.0488, 0.7383, 0.8542], ["Si", 0.1846, 0.0953, 0.5172], ["O", 0.6593, 0.2539, 0.8997], ["O", 0.8674, 0.2418, 0.7438], ["O", 0.6239, 0.6754, 0.466], ["O", 0.1997, 0.6002, 0.4753], ["O", 0.8433, 0.1382, 0.9414], ["O", 0.3868, 0.9849, 0.6006], ["Si", 0.7066, 0.4631, 0.6672], ["Si", 0.301, 0.234, 0.6626], ["Si", 0.907, 0.4729, 0.6131], ["Si", 0.6131, 0.1696, 0.496], ["Si", 0.3252, 0.4992, 0.5836], ["Si", 0.043, 0.7672, 0.7714], ["O", 0.3177, 0.576, 0.5448], ["O", 0.6274, 0.0355, 0.4834], ["N", 0.264, 0.7788, 0.5049], ["O", 0.5778, 0.6994, 0.7266], ["O", 0.3447, 0.9868, 0.9347], ["Si", 0.3298, 0.1026, 0.9099], ["O", 0.679, 0.6534, 0.9858], ["Si", 0.1662, 0.7785, 0.9234], ["O", 0.5975, 0.8788, 0.6073], ["Si", 0.0469, 0.1863, 0.8426], ["Si", 0.2714, 0.6007, 0.6674], ["O", 0.3804, 0.6695, 0.6828]]}, "definitions": "The barrier for holes is the channel's valence edge less the insulator's, and that for electrons is the insulator's conduction edge less the channel's. By our own rule, the glass's valence edge passes over one filled level for every 20 anions, which in oxides usually puts it 0.2 to 0.7 eV under the highest, and with nitrogen can put it further. Its conduction edge passes over up to as many empty levels that are spread over fewer than ten atoms.", "notes_on_the_results": {"why_null": "Most of this design's stacks have no gap, so charge can cross their interfaces and pin the line-up. The mean barriers are left null, as are those of each stack with no gap."}, "run_times": ["r²SCAN and HSE06 on the channel's crystal in our DFT code (8 atoms): 52 s on 16 vCPUs (AMD EPYC).", "melt, quench and vibrations of the glass with PET-MAD, 6 runs (115 atoms): 2,370 to 4,252 s each on 4 vCPUs (AMD EPYC).", "r²SCAN relaxation of the glass in our DFT code, 6 runs (115 atoms): 132 to 365 s each on 16 vCPUs (AMD EPYC, Intel Xeon).", "levels of the glass in our DFT code, once with HSE06 and twice with dielectric-dependent PBE0, 6 runs (115 atoms): 312 to 806 s each on 16 vCPUs (AMD EPYC, Intel Xeon).", "melt and quench of the insulator on the channel with PET-MAD, 10 runs (271 atoms): 1,083 to 1,576 s each on 16 vCPUs (AMD EPYC).", "r²SCAN relaxation of the stack in our DFT code, 10 runs (271 atoms): 432 to 842 s each on 16 vCPUs (AMD EPYC, Intel Xeon)."]}